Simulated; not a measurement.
{"formula": "Au2HfAl", "space_group": "Fm-3m", "property": "pair of antisites", "of": {"defect": "two of Al, Au and Hf on each other's sites", "charge": 0}, "method": {"name": "r²SCAN supercell, relaxed in a fixed cell", "program": "dft", "known_error": "It wasn't checked against measurement; in our tests larger cells changed it by up to 0.52 eV, and may change it by more where the two atoms aren't neighbours or leave their sites."}, "notes": ["The values leave out spin–orbit coupling."], "structure": {"cell": {"a": 6.573}, "sites": [["Au", "8c", 0.25, 0.25, 0.25], ["Hf", "4a", 0, 0, 0], ["Al", "4b", 0.5, 0.5, 0.5]], "relaxed_in": "r²SCAN", "starting_structure": "a calculated one from the Materials Project"}, "values": {"energy_to_exchange_two_nearby_atoms_eV": null}, "ground_state": {"method": "r²SCAN", "program": "dft", "energy_above_hull_meV_per_atom": 51, "magnetic_order": "none"}, "notes_on_the_results": {"notes": ["Its energy isn't settled. One Hf lies 5.5 Å away, about as far as the supercell reaches, yet its bond to one Au, which is 4.6 Å from the defect, goes from 2.88 to 3.19 Å. So the distortion may be that of the defect and its copies together, and a lone one's may differ. In a supercell of 48 atoms that repeats every 9.3 Å, the calculation gave 0.78 eV for the exchange of Al–Au (2.85 Å). The swap is set against the supercell relaxed without it, which lies 0.03 eV above the undistorted crystal. A lone swap's energy in this crystal may be very different, so nothing here counts as a value. A learned potential (PET-OMat) gave DFT its first guess."]}, "run_times": {"this_property": ["The learned potential PET-OMat, relaxations of a supercell with an antisite pair (48 atoms, 3 defect positions): 27 s on 16 vCPUs (AMD EPYC).", "r²SCAN relaxation in a fixed cell, 3 runs (48 atoms, 18 k-points): from 72 s (5 steps) to 98 s (7 steps) on 16 vCPUs (AMD EPYC), summing to 4.2 min.", "r²SCAN single point (4 atoms, 2,304 k-points): 19 s on 16 vCPUs (AMD EPYC).", "r²SCAN single point (4 atoms, 6×6×6 k-mesh): 2 s on 4 vCPUs (Intel Xeon 6975P-C).", "r²SCAN single point, 2 runs (48 atoms, 192 k-points): 4.3 to 4.7 min each on 16 vCPUs (AMD EPYC).", "Together these used 3.7 vCPU-hours.", "Its runs, timed or not, include those on the perfect crystal."]}}